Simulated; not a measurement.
{"formula": "NaGa(SeO3)2", "space_group": "Pnma", "property": "elastic stiffness", "method": {"name": "r²SCAN, from the stresses under small strains with the atoms relaxed, at 0 K", "program": "dft", "known_error": "In our tests of r²SCAN on semiconductors and insulators without moments, the bulk modulus was typically 6% from the measured one (167 crystals), and the shear modulus 4%, mostly too high (57)."}, "notes": ["The remaining notes are on the crystal's structure and ground state.", "The gap in r²SCAN is typically 20 to 30% too narrow, by our tests."], "caution": "Some of these results are doubtful; see the notes after them.", "structure": {"cell": {"a": 12.47, "b": 5.321, "c": 7.828}, "sites": [["Na", "4c", 0.1119, 0.25, 0.013], ["Ga", "4c", 0.3985, 0.25, 0.2004], ["Se", "4c", 0.2065, 0.25, 0.4892], ["Se", "4c", 0.4332, 0.25, 0.7899], ["O", "4c", 0.339, 0.25, 0.4338], ["O", "4c", 0.4813, 0.25, 0.992], ["O", "8d", 0.002, 0.0062, 0.8001], ["O", "8d", 0.2115, -0.0002, 0.6259]], "relaxed_in": "r²SCAN", "starting_structure": "a measured one from the Crystallography Open Database"}, "values": {"bulk_modulus_GPa": null, "shear_modulus_GPa": null, "young_modulus_GPa": null, "poisson_ratio": null, "elastically_stable": null, "elastic_constants_GPa": null, "density_g_per_cm3": 4.43}, "ground_state": {"method": "r²SCAN", "program": "dft", "energy_above_hull_meV_per_atom": 0, "magnetic_order": "none"}, "notes_on_the_results": {"notes": ["A strain of about 1% moves atoms by up to 0.30 Å, too far for the stresses to be taken as linear in it, so there are no reliable elastic constants. The crystal is very soft along that motion, or unstable. Atoms of the site O4, counting that element's sites in the structure's order, move furthest, one of them roughly along [1−2−2], under the strain ε₃ = −1%, ε₆ = +1.5% (x along a and y in the plane of a and b).", "A linear fit to the stresses all the same gives, in GPa, C₁₁ = 83.6, C₁₂ = 35.5, C₁₃ = 38.0, C₂₂ = 207, C₂₃ = 35.2, C₃₃ = 85.7, C₄₄ = 1.4, C₅₅ = 42.9, C₆₆ = 31.2 (atoms relaxed under strains of about 1%, x along a and y in the plane of a and b). Hill's mean of those gives a bulk modulus of 61.9 GPa and a shear modulus of 19.5 GPa. These numbers may be far off, and don't count as results."]}, "run_times": {"this_property": ["r²SCAN relaxation in a fixed cell for the elastic constants, 6 runs (40 atoms, 36 k-points): from 36 s (6 steps) to 74 s (11 steps) on 16 vCPUs (AMD EPYC), summing to 5.0 min."]}}